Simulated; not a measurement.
{"formula": "Sr3Cu2Sc2O5S2", "space_group": "I4/mmm", "property": "relaxed structure and ground state", "method": {"name": "PBE", "program": "dft", "in_general": "The crystal is relaxed with density functional theory in a plane-wave PAW code, using PBE, a GGA functional, with spin. DFT starts from a learned potential's guess (PET-MAD or PET-OMat) where that lies near the starting structure, and from the starting structure too where the guess goes far. A few collinear magnetic orders are tried wherever a moment survives, and the relaxation keeps the starting symmetry unless such an order lowers it. All this is at 0 K, for perfectly ordered crystals, without zero-point energy, spin–orbit coupling, a Hubbard U or long-range dispersion forces."}, "structure": {"cell": {"a": 4.09, "c": 26.184}, "sites": [["Sr", "2a", 0, 0, 0], ["Sr", "4e", 0, 0, 0.1446], ["Cu", "4d", 0, 0.5, 0.25], ["Sc", "4e", 0, 0, 0.4239], ["O", "2b", 0, 0, 0.5], ["O", "8g", 0, 0.5, 0.0865], ["S", "4e", 0, 0, 0.3009]], "relaxed_in": "PBE", "starting_structure": "a measured one from the Crystallography Open Database", "before_relaxation": {"space_group": "I4/mmm", "cell": {"a": 4.076, "c": 25.985}, "sites": [["Sr", "2a", 0, 0, 0], ["Sr", "4e", 0, 0, 0.1431], ["Cu", "4d", 0, 0.5, 0.25], ["Sc", "4e", 0, 0, 0.427], ["O", "2b", 0, 0, 0.5], ["O", "8g", 0, 0.5, 0.087], ["S", "4e", 0, 0, 0.305]]}}, "values": {"volume_Å3_per_atom": 15.64, "density_g_per_cm3": 4.73, "formation_energy_eV_per_atom": -2.402, "band_gap_eV": 1.66, "least_direct_gap_eV": 1.66, "magnetic_order": "none"}, "measured": ["Measured at an unlisted temperature: a = 4.076 Å and c = 25.985 Å (Otzschi et al., Journal of Low Temperature Physics 117, 729, 1999; COD 1521707). The relaxed volume is 1.5% larger. In the measured cell, the relaxed fractional coordinates put every atom within 0.11 Å of its measured place."], "notes_on_the_results": {"notes": ["Relaxed Sr₃Cu₂Sc₂O₅S₂: space group I4/mmm, 14 atoms in the primitive cell, 15.64 Å³ per atom, 4.73 g/cm³", "Neighbours: Sr1 has 12 O (4 at 2.89 and 8 at 3.05 Å) [SrO₁₂ cuboctahedron]. Sr2 has 4 O at 2.55 Å and 4 S at 3.22 Å. Cu has 4 S at 2.44 Å and 4 Cu at 2.89 Å [CuS₄ tetrahedron, angles 107 to 114°]. Sc has 5 O (1 at 1.99 and 4 at 2.06 Å) and 1 S at 3.22 Å [ScO₅ square pyramid]. O1 has 2 Sc at 1.99 Å (180° apart) and 4 Sr at 2.89 Å. O2 has 2 Sc at 2.06 Å (165° apart) and 4 Sr (2 at 2.55 and 2 at 3.05 Å). S has 4 Cu at 2.44 Å, 1 Sc at 3.22 Å and 4 Sr at 3.22 Å. The shortest Sr–Sc distance is 3.40 Å, Sr–Cu 3.44 Å, Sr–Sr 3.79 Å and Sc–Sc 3.98 Å.", "Formation energy: −2.402 eV per atom, from fcc Sr (space group Fm-3m), fcc Cu (space group Fm-3m), hcp Sc (space group P6_3/mmc), O₂ molecules and orthorhombic S₈ (space group Fddd).", "Magnetism: no moments survive from a start with parallel spins.", "Band gap (PBE): 1.66 eV, direct, at Γ."]}, "run_times": {"this_calculation": ["PBE single point, 2 runs (14 atoms): 5 s (49 k-points, spin-polarised) and 12 s (243 k-points) on 4 vCPUs.", "PBE relaxation (14 atoms, 49 k-points, 8 steps): 12 s on 4 vCPUs (Intel Xeon).", "PBE single point with band energies, 2 runs (14 atoms, 49 k-points): 6 s (bands at 3 k-points) and 12 s (bands at 44 k-points) on 4 vCPUs (Intel Xeon).", "Together these used 3.1 vCPU-minutes."]}}